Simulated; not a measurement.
{"formula": "TlV3O6(SeO3)2", "space_group": "P6_3", "property": "orbital make-up of the electronic states", "method": {"name": "r²SCAN, with Löwdin's projections of the states", "program": "our DFT code", "known_error": "In our tests on 61 crystals, our DFT code and VASP agreed within 0.05 eV on a centre and 1 point on a share nine times in ten, but another choice of orbitals often changes a share by 10 to 60% of itself, and typically moves a centre by 0.1 eV, or by 0.3 for an early metal's d and 0.7 for a metal's p."}, "notes": ["Our DFT code projects the states on free atoms' orbitals, made orthogonal by Löwdin's method, and our own script averages over energy, so counts and shares are approximate.", "A shell's centre is the mean energy of the middle 80% of its filled states, over all its element's atoms, and its marks are the means around their 10% and 90% points. Its count includes its share of the bonds, so a formally empty shell has one too.", "What a shell has below the lowest energy that is counted, as in the 2s bands of N, O and F, is left out, so its count can be short.", "Energies are from the valence-band top, and states are counted down to −12 eV, or −17 for Tl 6s. A shell may have gaps between its marks, so its centre is a mean and needn't be a level. Weight in a distant band can pull a mark far out, and the centre too.", "The shares of the highest filled and the lowest empty state are means over any states that are degenerate with them. Those within 0.3 eV can differ, since a flatter band nearby can outweigh that state.", "The rest of the states lies in shells that aren't named, such as most elements' outer s, or in no orbital, as between the atoms. Most metals' empty p shells aren't projected on, so their neighbours' counts and shares take in part of that weight.", "These states are calculated without spin–orbit coupling, which would split Se 4p and Tl 6p.", "The remaining notes are on the crystal's structure and ground state.", "In our tests on thirteen oxides of pentavalent V, the gap in r²SCAN was from 13% narrower than the measured one to 30% wider, and more often wider."], "caution": "The crystal's structure or ground state is in some doubt; see the notes after the results.", "values": {"filled_shells": {"Tl 6s": {"electrons_per_atom": 1.9, "centre_eV": -2.31, "lower_mark_eV": -4.5, "upper_mark_eV": -0.7}, "Tl 6p": {"electrons_per_atom": 0.4, "centre_eV": -2.83, "lower_mark_eV": -4.8, "upper_mark_eV": -0.9}, "V 3d": {"electrons_per_atom": 2.9, "centre_eV": -3.2, "lower_mark_eV": -5.2, "upper_mark_eV": -1.3}, "Se 4p": {"electrons_per_atom": 2.0, "centre_eV": -4.72, "lower_mark_eV": -6.2, "upper_mark_eV": -1.5}, "O 2p": {"electrons_per_atom": 4.8, "centre_eV": -2.51, "lower_mark_eV": -5.5, "upper_mark_eV": -0.6}}, "shares_within_0.3_eV_of_the_valence_band_top_percent": {"O 2p": 94, "Tl 6s": 3, "V 3d": 1, "the rest": 1}, "shares_within_0.3_eV_of_the_conduction_band_bottom_percent": {"V 3d": 71, "O 2p": 23, "Se 4p": 2, "Tl 6p": 1, "the rest": 3}, "shares_of_the_highest_filled_state_percent": {"O 2p": 94, "Tl 6s": 3, "V 3d": 1, "the rest": 1}, "shares_of_the_lowest_empty_state_percent": {"V 3d": 75, "O 2p": 20, "Se 4p": 2, "the rest": 3}}, "structure": {"cell": {"a": 7.096, "c": 11.607}, "sites": [["Tl", "2b", "1/3", "2/3", -0.0379], ["V", "6c", 0.1233, 0.334, 0.3203], ["Se", "2a", 0, 0, 0.1013], ["Se", "2b", "1/3", "2/3", 0.5438], ["O", "6c", 0.0801, 0.5383, 0.2956], ["O", "6c", 0.1174, 0.8662, 0.1653], ["O", "6c", 0.1224, 0.8699, 0.8529], ["O", "6c", 0.1983, 0.7825, 0.4813]], "relaxed_in": "r²SCAN", "starting_structure": "a measured one from the Crystallography Open Database"}, "ground_state": {"method": "r²SCAN", "program": "our DFT code", "energy_above_hull_meV_per_atom": 0, "magnetic_order": "none"}, "notes_on_the_results": {"notes": ["The remaining notes are on the crystal's structure and ground state.", "The crystal's relaxation moved far from the starting structure."]}, "run_times": {"this_property": ["Our DFT code, r²SCAN single point with density of states (36 atoms, 48 k-points, 405-point k-mesh for the density of states): 84 s on 16 vCPUs (AMD EPYC)."]}}